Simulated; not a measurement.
{"formula": "Li3Pt2In3", "space_group": "R3m", "property": "plasma frequency and Fermi velocity", "method": {"name": "r²SCAN", "program": "The DFT code and BoltzTraP2 26.3.1", "known_error": "In our tests on 28 metals, its plasma frequencies missed the measured ones by 13% in the median and were mostly too high, most of all in the magnets Fe and FeSn, at 1.7 and 2.6 times the measured."}, "notes": ["BoltzTraP2 interpolated the bands from 169 irreducible k-points. The sums over the Fermi surface are at 300 K, without spin–orbit coupling. The plasma frequency is Drude's, unscreened. All electrons are taken to have one mean free path λ, which isn't calculated. Correlations that make electrons heavier are left out."], "values": {"plasma_frequency_eV": 6.43, "rms_fermi_velocity_1e5_m_per_s": 8.98, "resistivity_times_mean_free_path_1e-16_ohm_m2": 12.0, "lowest_plasma_frequency_eV": 5.88, "highest_plasma_frequency_eV": 6.69, "resistivity_times_mean_free_path_along_best_axis_1e-16_ohm_m2": 10.9, "resistivity_times_mean_free_path_along_worst_axis_1e-16_ohm_m2": 14.7}, "structure": {"cell": {"a": 4.565, "c": 22.337}, "sites": [["Li", "3a", 0, 0, 0], ["Li", "3a", 0, 0, 0.1238], ["Li", "3a", 0, 0, 0.4961], ["Pt", "3a", 0, 0, 0.249], ["Pt", "3a", 0, 0, 0.7448], ["In", "3a", 0, 0, 0.3767], ["In", "3a", 0, 0, 0.6209], ["In", "3a", 0, 0, 0.8676]], "relaxed_in": "r²SCAN", "starting_structure": "a calculated one from the Alexandria database"}, "ground_state": {"method": "r²SCAN", "program": "dft", "energy_above_hull_meV_per_atom": 0, "magnetic_order": "none"}, "notes_on_the_results": {"notes": ["The plasma frequency is 6.69 eV in the ab plane and 5.88 along c, with a root mean square of 6.43. On their own k-mesh, these sums have 0.33 states per eV and atom at the Fermi level.", "The resistivity times λ is 10.9 × 10⁻¹⁶ Ω m² in the ab plane and 14.7 along c, with a harmonic mean of 12.0."]}, "run_times": {"this_property": ["r²SCAN single point with band energies (8 atoms, 392 k-points, bands at 58 k-points): 15 s on 4 vCPUs (Intel Xeon).", "r²SCAN single point with band energies, 2 runs (8 atoms, 392 k-points): 6 s (bands at 169 k-points) and 31 s (bands at 320 k-points) on 16 vCPUs (Intel Xeon).", "BoltzTraP2, band interpolation and Boltzmann transport, 2 runs (8 atoms, 5 bands): 14 s (58 irreducible k-points) and 14 s (169 irreducible k-points) on 4 vCPUs (Intel Xeon).", "Together these used 13 vCPU-minutes."]}}